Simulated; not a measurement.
{"formula": "InAlAs2", "space_group": "I-42d", "property": "Seebeck coefficient against doping and temperature", "of": {"carriers": "holes"}, "method": {"name": "Boltzmann equation at a constant relaxation time, on HSE06's bands with spin–orbit coupling, as our own script fitted them to its levels and r²SCAN's", "program": "The DFT code and BoltzTraP2 26.3.1"}, "notes": ["BoltzTraP2 interpolated the bands from 172 k-points that symmetry leaves distinct, and misses further points near the edges by about 1 meV.", "Each mass is that of one parabolic band with as many holes and the same conductivity or Seebeck coefficient.", "The values without an axis are for grains of all orientations side by side.", "While one sign of carrier conducts, the coefficient depends on how the relaxation time changes with energy, and not on its length. The second set of values has scattering in proportion to the density of states, which in doped crystals missed measurements by more, nearly always falling short, and sometimes had the wrong sign.", "Doping only moves the Fermi level in the static crystal's bands, which is crude at 10²¹ per cm³. Phonon drag and polarons are left out, and whether the crystal can be so doped or so heated isn't calculated.", "The remaining notes are on the crystal's structure and ground state.", "The gap in r²SCAN+rVV10 is typically 20 to 30% too narrow, by our tests."], "caution": "Some of these results are doubtful; see the notes after them.", "values": {"net_doping_per_cm3": [1e+18, 1e+19, 1e+20, 1e+21], "seebeck_coefficient_microvolt_per_K": {"300 K": [467, 274, 116, 45], "600 K": [580, 384, 204, 86], "900 K": [654, 456, 267, 120]}, "seebeck_coefficient_with_scattering_by_density_of_states_microvolt_per_K": {"300 K": [384, 201, 63, 21], "600 K": [496, 301, 129, 40], "900 K": [563, 367, 182, 61]}, "seebeck_coefficient_by_axis_microvolt_per_K": {"a": {"300 K": [467, 274, 115, 45], "600 K": [580, 384, 204, 86], "900 K": [654, 456, 268, 121]}, "c": {"300 K": [465, 274, 117, 44], "600 K": [580, 384, 204, 84], "900 K": [653, 456, 267, 120]}}, "conductivity_over_relaxation_time_1e18_per_ohm_m_s": {"300 K": [0.055, 0.55, 5.1, 43], "600 K": [0.05, 0.5, 4.8, 43], "900 K": [0.047, 0.47, 4.6, 43]}, "conductivity_over_relaxation_time_by_axis_1e18_per_ohm_m_s": {"a": {"300 K": [0.054, 0.54, 5.0, 43], "600 K": [0.05, 0.49, 4.8, 43], "900 K": [0.047, 0.46, 4.6, 42]}, "c": {"300 K": [0.057, 0.56, 5.2, 44], "600 K": [0.052, 0.51, 5.0, 44], "900 K": [0.048, 0.48, 4.7, 43]}}, "undoped_seebeck_coefficient_microvolt_per_K": {"900 K": -591}, "undoped_seebeck_coefficient_with_scattering_by_density_of_states_microvolt_per_K": {"900 K": -874}, "undoped_seebeck_coefficient_by_axis_microvolt_per_K": {"a": {"900 K": -600}, "c": {"900 K": -573}}, "undoped_conductivity_over_relaxation_time_1e18_per_ohm_m_s": {"900 K": 0.00023}, "undoped_conductivity_over_relaxation_time_by_axis_1e18_per_ohm_m_s": {"a": {"900 K": 0.00023}, "c": {"900 K": 0.00023}}, "undoped_carriers_of_each_sign_per_cm3": {"900 K": 830000000000000.0}, "fermi_level_below_the_valence_band_top_eV": {"300 K": [-0.07, 0.0, 0.09, 0.32], "600 K": [-0.2, -0.08, 0.06, 0.31], "900 K": [-0.37, -0.19, 0.01, 0.29]}, "conductivity_mass_in_electron_masses": {"300 K": [0.51, 0.52, 0.55, 0.65], "600 K": [0.56, 0.56, 0.58, 0.65], "900 K": [0.6, 0.6, 0.61, 0.66]}, "seebeck_mass_in_electron_masses": {"300 K": [0.81, 0.83, 0.93, 1.5], "600 K": [0.98, 0.99, 1.1, 1.5], "900 K": [1.2, 1.2, 1.2, 1.5]}, "highest_power_factor_over_relaxation_time_1e10_W_per_m_K2_s": {"300 K": 8.7, "600 K": 32, "900 K": 62}, "doping_at_that_power_factor_per_cm3": {"300 K": 1e+21, "600 K": 1e+21, "900 K": 1e+21}, "seebeck_coefficient_at_that_power_factor_microvolt_per_K": {"300 K": 45, "600 K": 86, "900 K": 120}, "with_a_coefficient_of_at_least_100_microvolt_per_K": {"highest_power_factor_over_relaxation_time_1e10_W_per_m_K2_s": {"300 K": 6.9, "600 K": 30}, "doping_at_that_power_factor_per_cm3": {"300 K": 1e+20, "600 K": 7e+20}, "seebeck_coefficient_at_that_power_factor_microvolt_per_K": {"300 K": 101, "600 K": 100}}, "gap_of_these_bands_eV": 1.58}, "structure": {"cell": {"a": 5.871, "c": 11.689}, "sites": [["In", "4a", 0, 0, 0], ["Al", "4b", 0, 0, 0.5], ["As", "8d", 0.2761, 0.25, 0.125]], "relaxed_in": "r²SCAN+rVV10", "starting_structure": "a calculated one from the Alexandria database"}, "ground_state": {"method": "r²SCAN+rVV10", "program": "dft", "energy_above_hull_meV_per_atom": 0, "magnetic_order": "none"}, "notes_on_the_results": {"notes": ["The bands are r²SCAN's, corrected by a fit to HSE06's own levels at 53 k-points. Near the edges the fit misses a point that is left out of it by about 1 meV, on average.", "The bands have a gap of 1.58 eV, against a gap of 1.28 eV in r²SCAN with spin–orbit coupling.", "Within 0.3 eV of their top, the valence bands have maxima at Γ (one valley) and at Γ (one valley, 0.02 eV lower).", "The undoped values hang on the gap, and the coefficient above all on the assumption that electrons and holes have the same relaxation time. At 900 K they hold only for a perfect crystal, since a real one's defects can outnumber so few carriers. At 900 K the coefficient can be tens of μV/K off, since the sums count no state over 18 kT from the Fermi level. At 300 and 600 K the gap is too wide for the sums to give them.", "The highest power factor is sought among the dopings of 10¹⁷ to 10²¹ per cm³ that give the coefficient the carriers' own sign, and leave the Fermi level within 0.5 eV of the gap. At 300, 600 and 900 K it is still rising at one of those limits. At 300 and 600 K its coefficient is under 100 μV/K in size, so the carriers' own conduction of heat would leave a poor thermoelectric.", "The remaining notes are on the crystal's structure and ground state.", "An estimate puts this formula's other structure higher. It rests on a stored DFT result in the DFT code's r²SCAN, shifted by a fit to the scale of the DFT code's r²SCAN+rVV10. Only the shift depends on a structure that a learned potential relaxed."], "on_the_method": {"known_error": "In our only tests with gaps over 1 eV in r²SCAN, on three oxides and TiCoSb, whose gaps reach 2.2 eV, it fell short of all 14 measured coefficients, typically by a third."}}, "run_times": {"this_property": ["r²SCAN single point, 2 runs (8 atoms): 7 s (75 k-points) and 9 s (200 k-points) on 4 vCPUs (AMD EPYC).", "r²SCAN single point with band energies, 2 runs (8 atoms, 75 k-points): 9 s (bands at 13 k-points) and 12 s (bands at 49 k-points) on 4 vCPUs (AMD EPYC).", "r²SCAN+SOC single point with band energies, 4 runs (8 atoms, 75 k-points): from 12 s (bands at 27 k-points) to 28 s (bands at 102 k-points) on 16 vCPUs (AMD EPYC), summing to 71 s.", "r²SCAN+SOC single point with band energies, 2 runs (8 atoms, 75 k-points): 18 s (bands at 5 k-points) and 19 s (bands at 2 k-points) on 4 vCPUs (AMD EPYC).", "Gaussian-process model of a hybrid's correction to the bands, 3 runs: 1 s each on 4 vCPUs (AMD EPYC), summing to 3 s.", "HSE06+SOC single point with band energies, 2 runs (8 atoms, 16 k-points, light settings): 3.0 min (bands at 20 k-points) and 3.5 min (bands at 28 k-points) on 16 vCPUs (AMD EPYC).", "BoltzTraP2, band interpolation and Boltzmann transport (8 atoms, 16 bands, 172 irreducible k-points): 10 s on 4 vCPUs (AMD EPYC).", "BoltzTraP2, band interpolation and search for valleys (8 atoms, 16 bands, 172 irreducible k-points): 7 s on 4 vCPUs (AMD EPYC).", "Together these used 2.2 vCPU-hours."]}}